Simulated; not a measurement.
{"material": "NbIrTe4", "space_group": "Pmn2_1 (31)", "method": "Plane-wave PAW DFT in our DFT code, on a perfect, fully ordered crystal, which may really be disordered, or stable only at another pressure or temperature. The main method, r²SCAN, relaxed it at 0 K within its space group, and searched its primitive cell for a lower electronic or magnetic state. Its Fermi surface is in r²SCAN, PBEsol, LAK (the meta-GGA of Lebeda, Aschebrock and Kümmel), HSE06 and r²SCAN with spin–orbit coupling, all from that structure and any moments, with no further search. Spin–orbit coupling is left out unless it's named. The interpolated bands were cut into sheets at a row of energies, for a thermal mean at 295 K, and Chambers's formula was summed over the electrons' semiclassical orbits on them, without magnetic breakdown. Except in any section on phonons, the scattering isn't calculated. Every state is assumed to have either the same mean free path λ or the same relaxation time, whose size then cancels from the weak-field Hall coefficient. In r²SCAN with spin–orbit coupling the sheets are the program's coarser ones, since the run with the usual ones failed. The Hall tensors for assumed scattering in r²SCAN, PBEsol, LAK, HSE06 and r²SCAN with spin–orbit coupling, at 295 and 0 K, and any bands' parts of them, come instead from further runs, in which our own code summed the weak-field limit of Chambers's formula over the sheets' triangles, with no orbits. Those sheets were cut at the usual accuracy.", "definitions": "The Hall tensor R is that of E = (R B) × J, and is negative for electrons. Its mean is a third of its trace. The Hall density is 1/|eR|, from that mean, and counts the carriers only for a single round pocket. ρλ is the resistivity times an equal path, and its mean is that of the mean conductivity. The Hall mobility is the size of the mean R over the mean resistivity, so in an anisotropic metal it mixes directions. It's left out where the anisotropy is extreme, or puts it above the mobility for every choice of axes. The ballistic conductance is per area of the named plane. x lies along a, y in the plane of a and b, and z at right angles to both.", "tests": "Our tests, as shares of a Hall tensor's largest component (or of 0.5e-10 m³/C, if that is more), for assumed scattering: in the main method, finer meshes and sheets moved about 4,000 metals' tensors at 0 K by a median 0.3%, about one in 100 by over 10%, and the worst by 56%. Our own sum over the triangles stands in for the orbits where the usual sheets failed, where ρλ differs over tenfold between directions, or where the tensors at 0 and 295 K lie very far apart. In PBEsol, VASP with BoltzTraP2 repeated 131 cells of up to 8 atoms within a median 2.5% for equal paths and 5% for equal times, though a tenth were over about 20% off, and the worst 73%. The finer settings moved the mean transverse magnetoresistance at 100 T nm by a median 0.3% of itself and up to 20%, where it's over 0.001%. HSE06's k-mesh is twice as coarse as the others', and neither it nor the phonons' meshes were tested.", "lab_check": "Our Hall coefficients missed their lab check, which was fixed beforehand for equal paths. In 15 nonmagnetic compounds at room temperature, two of them silicides and none an aluminide, the main method's differed from the measured ones by a median 59%, with one sign wrong, and 5 of 14 elements' signs were wrong too. For equal times the compounds' differed by 57%, with no sign wrong. With the phonons' own scattering they differed by 39%, with no sign wrong, in the 14 that gave a value. Most of the measurements are of films or were read off figures, and three doubtful ones were left out. Other studies of three of our worst misses, which we looked for only afterwards, differ from those used by up to tenfold and lie nearer to ours, so these figures may overstate our errors up to twofold.", "doubts": ["Dispersion may matter to its structure, and was left out, so any weakly bound layers or chains may lie too far apart.", "Some of these results are doubtful; see the notes after them."], "with_the_phonons'_scattering": "Its phonons weren't calculated, so its stability is unchecked too.", "Hall_coefficient_at_295_K_for_assumed_scattering_1e-10_m3_C": {"r²SCAN": {"equal_mean_free_paths": {"field along a": 227.0, "field along b": 108.0, "field along c": -245.0, "mean": 30.0}, "equal_relaxation_times": {"field along a": 271.0, "field along b": 103.0, "field along c": -156.0, "mean": 72.5}}, "PBEsol": {"equal_mean_free_paths": {"field along a": 56.0, "field along b": 75.4, "field along c": -145.0, "mean": -4.49}, "equal_relaxation_times": {"field along a": 102.0, "field along b": 75.5, "field along c": -95.1, "mean": 27.6}}, "LAK": {"equal_mean_free_paths": {"field along a": 382.0, "field along b": 135.0, "field along c": -299.0, "mean": 72.5}, "equal_relaxation_times": {"field along a": 419.0, "field along b": 124.0, "field along c": -181.0, "mean": 121.0}}, "HSE06": {"equal_mean_free_paths": {"field along a": 880.0, "field along b": 207.0, "field along c": -506.0, "mean": 194.0}, "equal_relaxation_times": {"field along a": 890.0, "field along b": 330.0, "field along c": -174.0, "mean": 349.0}}, "r²SCAN with spin–orbit coupling": {"equal_mean_free_paths": {"field along a": 233.0, "field along b": 124.0, "field along c": -207.0, "mean": 50.1}, "equal_relaxation_times": {"field along a": 284.0, "field along b": 131.0, "field along c": -120.0, "mean": 98.2}}}, "its_mean_for_equal_paths": {"sign": "The methods disagree on its sign.", "range_across_methods_1e-10_m3_C": 198.0, "as_percent_of_their_mean_size": 280.0, "equal_times_give_the_opposite_sign_in": ["PBEsol"]}, "from_that_mean": {"r²SCAN": {"sign": "as of holes", "Hall_density_1e22_per_cm3": 0.208, "Hall_density_per_atom": 0.0582, "Hall_mobility_for_each_nm_of_path_cm2_V_s": 1.79}, "LAK": {"sign": "as of holes", "Hall_density_1e22_per_cm3": 0.0861, "Hall_density_per_atom": 0.0241, "Hall_mobility_for_each_nm_of_path_cm2_V_s": 3.59}, "HSE06": {"sign": "as of holes", "Hall_density_1e22_per_cm3": 0.0322, "Hall_density_per_atom": 0.00902, "Hall_mobility_for_each_nm_of_path_cm2_V_s": 5.21}, "r²SCAN with spin–orbit coupling": {"sign": "as of holes", "Hall_density_1e22_per_cm3": 0.125, "Hall_density_per_atom": 0.0348, "Hall_mobility_for_each_nm_of_path_cm2_V_s": 2.57}}, "by_band_in_r²SCAN_for_equal_paths": {"about": "The bands near the Fermi level, upwards in energy, but for those with next to no part. Two that a screw axis sticks together on a face of the zone count as one.", "bands": [{"percent_of_the_conductivity": 0.1, "part_of_the_mean_Hall_coefficient_1e-10_m3_C": 0.788}, {"percent_of_the_conductivity": 44.9, "part_of_the_mean_Hall_coefficient_1e-10_m3_C": 161.0}, {"percent_of_the_conductivity": 54.9, "part_of_the_mean_Hall_coefficient_1e-10_m3_C": -132.0}, {"percent_of_the_conductivity": 0.0, "part_of_the_mean_Hall_coefficient_1e-10_m3_C": -0.013}]}, "magnetoresistance": {"about": "The rise of the resistivity in a field, in % and to no finer than 0.001, for equal paths. It depends only on the field times the path. A mean is over fields and currents along x, y and z. These values have no lab check.", "transverse_mean": {"r²SCAN": {"100 T nm": 4.4, "1000 T nm": 130.0}, "PBEsol": {"100 T nm": 4.0, "1000 T nm": 110.0}, "LAK": {"100 T nm": 5.0, "1000 T nm": 140.0}, "HSE06": {"100 T nm": 7.7, "1000 T nm": 180.0}, "r²SCAN with spin–orbit coupling": {"100 T nm": 4.7, "1000 T nm": 130.0}}, "longitudinal_mean": {"r²SCAN": {"100 T nm": 1.5, "1000 T nm": 11.0}, "PBEsol": {"100 T nm": 1.2, "1000 T nm": 11.0}, "LAK": {"100 T nm": 1.7, "1000 T nm": 11.0}, "HSE06": {"100 T nm": 3.2, "1000 T nm": 16.0}, "r²SCAN with spin–orbit coupling": {"100 T nm": 1.4, "1000 T nm": 13.0}}, "in_r²SCAN_at_100_T_nm": {"field along x": {"current along x": 0.24, "current along y": 1.6, "current along z": 1.2}, "field along y": {"current along x": 4.8, "current along y": 3.0, "current along z": 7.0}, "field along z": {"current along x": 4.5, "current along y": 7.4, "current along z": 1.1}}}, "Fermi_surface": {"r²SCAN": {"rho_lambda_1e-16_ohm_m2": {"along a": 79.5, "along b": 645.0, "along c": 269.0, "mean": 168.0}, "mean_speed_1e5_m_s": 2.31, "ballistic_conductance_1e15_S_m2": {"(001)": 0.0287, "(100)": 0.0701, "(010)": 0.0191, "(110)": 0.0673, "(101)": 0.0689, "(011)": 0.0251, "(111)": 0.0664}}, "PBEsol": {"rho_lambda_1e-16_ohm_m2": {"along a": 64.4, "along b": 337.0, "along c": 193.0, "mean": 127.0}, "mean_speed_1e5_m_s": 2.44, "ballistic_conductance_1e15_S_m2": {"(001)": 0.0395, "(100)": 0.0893, "(010)": 0.0316, "(110)": 0.0858, "(101)": 0.0878, "(011)": 0.0382, "(111)": 0.0847}}, "LAK": {"rho_lambda_1e-16_ohm_m2": {"along a": 93.0, "along b": 881.0, "along c": 339.0, "mean": 202.0}, "mean_speed_1e5_m_s": 2.26, "ballistic_conductance_1e15_S_m2": {"(001)": 0.023, "(100)": 0.0593, "(010)": 0.0144, "(110)": 0.0569, "(101)": 0.0582, "(011)": 0.0196, "(111)": 0.0561}}, "HSE06": {"rho_lambda_1e-16_ohm_m2": {"along a": 144.0, "along b": 2630.0, "along c": 1350.0, "mean": 371.0}, "mean_speed_1e5_m_s": 2.64, "ballistic_conductance_1e15_S_m2": {"(001)": 0.00815, "(100)": 0.0366, "(010)": 0.00585, "(110)": 0.0351, "(101)": 0.0355, "(011)": 0.00698, "(111)": 0.0341}}, "r²SCAN with spin–orbit coupling": {"rho_lambda_1e-16_ohm_m2": {"along a": 93.6, "along b": 803.0, "along c": 290.0, "mean": 195.0}, "mean_speed_1e5_m_s": 1.92, "ballistic_conductance_1e15_S_m2": {"(001)": 0.0266, "(100)": 0.0602, "(010)": 0.0158, "(110)": 0.0578, "(101)": 0.059, "(011)": 0.0228, "(111)": 0.0568}}}, "at_0_K": {"Hall_coefficient_1e-10_m3_C": {"r²SCAN": {"equal_mean_free_paths": {"field along a": 393.0, "field along b": 149.0, "field along c": -587.0, "mean": -15.0}, "equal_relaxation_times": {"field along a": 458.0, "field along b": 141.0, "field along c": -298.0, "mean": 100.0}}, "PBEsol": {"equal_mean_free_paths": {"field along a": 71.0, "field along b": 71.3, "field along c": -222.0, "mean": -26.7}, "equal_relaxation_times": {"field along a": 133.0, "field along b": 80.7, "field along c": -134.0, "mean": 26.6}}, "LAK": {"equal_mean_free_paths": {"field along a": 1040.0, "field along b": 179.0, "field along c": -841.0, "mean": 125.0}, "equal_relaxation_times": {"field along a": 993.0, "field along b": 239.0, "field along c": -653.0, "mean": 193.0}}, "HSE06": {"equal_mean_free_paths": {"field along a": -2320.0, "field along b": -1560.0, "field along c": -11500.0, "mean": -5130.0}, "equal_relaxation_times": {"field along a": -818.0, "field along b": 1040.0, "field along c": -8890.0, "mean": -2890.0}}, "r²SCAN with spin–orbit coupling": {"equal_mean_free_paths": {"field along a": 348.0, "field along b": 193.0, "field along c": -440.0, "mean": 33.8}, "equal_relaxation_times": {"field along a": 377.0, "field along b": 177.0, "field along c": -328.0, "mean": 75.4}}}, "largest_change_of_a_component_with_finer_meshes_and_sheets_in_r²SCAN": {"equal_mean_free_paths": {"1e-10_m3_C": 5.0, "percent_of_the_largest_component": 0.8}, "equal_relaxation_times": {"1e-10_m3_C": 4.8, "percent_of_the_largest_component": 1.0}}}, "copper_calculated_likewise": {"Hall_coefficient_at_295_K_1e-10_m3_C": {"with_the_phonons'_scattering": {"r²SCAN": -0.399, "PBEsol": -0.389, "RPBE": -0.477}, "equal_mean_free_paths": {"r²SCAN": -0.357, "PBEsol": -0.358, "LAK": -0.35, "HSE06": -0.375}, "equal_relaxation_times": {"r²SCAN": -0.452, "PBEsol": -0.453, "LAK": -0.444, "HSE06": -0.472}}, "transverse_magnetoresistance_at_100_T_nm_percent": {"r²SCAN": 0.027, "PBEsol": 0.027, "LAK": 0.027, "HSE06": 0.028}}, "structure_in_r²SCAN": {"conventional_cell": {"lengths_A": [3.8165, 12.658, 13.8905], "angles_deg": [90.0, 90.0, 90.0]}, "primitive_vectors_A": [[3.8165, 0.0, 0.0], [0.0, 12.658, 0.0], [0.0, 0.0, 13.8905]], "fractional_sites": [["Ir", 0.0, 0.0342, 0.9998], ["Ir", 0.5, 0.9658, 0.4998], ["Ir", 0.0, 0.2523, 0.4939], ["Ir", 0.5, 0.7477, 0.9939], ["Nb", 0.0, 0.554, 0.0046], ["Nb", 0.5, 0.446, 0.5046], ["Nb", 0.0, 0.77, 0.491], ["Nb", 0.5, 0.23, 0.991], ["Te", 0.0, 0.0646, 0.4013], ["Te", 0.5, 0.9354, 0.9013], ["Te", 0.0, 0.1752, 0.855], ["Te", 0.5, 0.8248, 0.355], ["Te", 0.0, 0.3491, 0.1025], ["Te", 0.5, 0.6509, 0.6025], ["Te", 0.0, 0.3918, 0.6407], ["Te", 0.5, 0.6082, 0.1407], ["Te", 0.0, 0.5654, 0.3945], ["Te", 0.5, 0.4346, 0.8945], ["Te", 0.0, 0.6946, 0.8632], ["Te", 0.5, 0.3054, 0.3632], ["Te", 0.0, 0.8466, 0.092], ["Te", 0.5, 0.1534, 0.592], ["Te", 0.0, 0.9131, 0.6303], ["Te", 0.5, 0.0869, 0.1303]]}, "notes_on_the_results": {"doubts": ["In r²SCAN, LAK, HSE06 and r²SCAN with spin–orbit coupling its Fermi surface is small, so a slight shift of its bands or slight doping could change these values greatly.", "In HSE06 the program found a gap on its coarse mesh, and warned that it may be false.", "In r²SCAN its bands' parts of the mean Hall coefficient for equal paths nearly cancel, so unequal scattering could change even its sign.", "In r²SCAN its ρλ differs 8.1-fold between directions, so a polycrystal's Hall coefficient can lie far from this mean."]}, "run_times": ["relaxation of the crystal in our DFT code, with no result as it ran out of memory: 1,066 s on 32 vCPUs (AMD EPYC).", "r²SCAN relaxation of the crystal, with a search for lower electronic states, in our DFT code (24 atoms): 123 s on one H100.", "r²SCAN Fermi sheets at 295 K, with their orbits in a magnetic field, in our DFT code (24 atoms): 605 s on 16 vCPUs (Intel Xeon).", "r²SCAN Fermi sheets at 0 K, with their orbits in a magnetic field, in our DFT code, 2 runs (24 atoms): 214 to 1,089 s each on 16 vCPUs (Intel Xeon).", "PBEsol Fermi sheets at 295 K, with their orbits in a magnetic field, in our DFT code (24 atoms): 179 s on 16 vCPUs (Intel Xeon).", "PBEsol Fermi sheets at 0 K, with their orbits in a magnetic field, in our DFT code (24 atoms): 190 s on 16 vCPUs (Intel Xeon).", "LAK Fermi sheets at 295 K, with their orbits in a magnetic field, in our DFT code (24 atoms): 217 s on 16 vCPUs (Intel Xeon).", "LAK Fermi sheets at 0 K, with their orbits in a magnetic field, in our DFT code (24 atoms): 175 s on 16 vCPUs (Intel Xeon).", "HSE06 Fermi sheets at 295 K, with their orbits in a magnetic field, in our DFT code (24 atoms): 1,003 s on 16 vCPUs (Intel Xeon).", "HSE06 Fermi sheets at 0 K, with their orbits in a magnetic field, in our DFT code (24 atoms): 365 s on 16 vCPUs (AMD EPYC).", "r²SCAN with spin–orbit coupling Fermi sheets at 295 K, with their orbits in a magnetic field, in our DFT code, in which at least one calculation stopped for want of memory, 2 runs: 263 to 369 s each on 16 vCPUs (AMD EPYC, Intel Xeon).", "r²SCAN with spin–orbit coupling Fermi sheets at 295 K, with their orbits in a magnetic field, in our DFT code (24 atoms): 324 s on 32 vCPUs (AMD EPYC 9755).", "r²SCAN with spin–orbit coupling Fermi sheets at 0 K, with their orbits in a magnetic field, in our DFT code, in which at least one calculation stopped for want of memory: 840 s on 16 vCPUs (Intel Xeon).", "r²SCAN with spin–orbit coupling Fermi sheets at 0 K, with their orbits in a magnetic field, in our DFT code (24 atoms): 431 s on 32 vCPUs (Intel Xeon).", "r²SCAN Fermi sheets at 295 K, for the sum over their triangles, in our DFT code (24 atoms): 837 s on 16 vCPUs (AMD EPYC).", "PBEsol Fermi sheets at 295 K, for the sum over their triangles, in our DFT code (24 atoms): 512 s on 16 vCPUs (Intel Xeon).", "LAK Fermi sheets at 295 K, for the sum over their triangles, in our DFT code (24 atoms): 510 s on 16 vCPUs (AMD EPYC).", "HSE06 Fermi sheets at 295 K, for the sum over their triangles, in our DFT code (24 atoms): 1,149 s on 16 vCPUs (AMD EPYC).", "r²SCAN with spin–orbit coupling Fermi sheets at 295 K, for the sum over their triangles, in our DFT code, in which at least one calculation stopped for want of memory: 248 s on 16 vCPUs (AMD EPYC).", "r²SCAN with spin–orbit coupling Fermi sheets at 295 K, for the sum over their triangles, in our DFT code, in which at least one calculation stopped for want of memory (24 atoms): 501 s on 32 vCPUs (AMD EPYC).", "r²SCAN with spin–orbit coupling Fermi sheets at 295 K, for the sum over their triangles, in our DFT code (24 atoms): 1,567 s on 32 vCPUs (AMD EPYC).", "r²SCAN Fermi sheets at 0 K, for the sum over their triangles, in our DFT code (24 atoms): 279 s on 16 vCPUs (AMD EPYC)."]}